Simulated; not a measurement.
{"formula": "Sc2TiPt2In3", "space_group": "Amm2", "property": "relaxed structure and formation energy", "method": {"name": "r²SCAN", "program": "dft", "known_error": "On alloys and other crystals with few anions or none in our tests, it missed measured formation enthalpies by 0.05 eV per atom and volumes by 1.5% on average. Its competing phases and elements may have used any of our builds. Put on one zero, their energies agreed within 0.13 meV per atom in nine of ten, but about one magnetic run in fifty ended in another state."}, "notes": ["A learned potential took the relaxation's first steps, and DFT finished it. No distortion of lower symmetry was looked for, except any that an order of spins or orbitals brings, so the crystal may be unstable against one.", "The values with spin–orbit coupling rest on a further run, with no atom moved. All the others leave it out.", "The hull is built from a list of measured and predicted phases of these elements, in the same method. Most of those were relaxed by a learned potential and then loosely by DFT, which in a few left the potential's cell as it was.", "In our tests the cohesive energies of 22 transition metals missed by 0.4 eV per atom on average, and a compound carries its elements' errors in proportion.", "The states at the Fermi level are averaged over about 0.1 eV.", "A label such as In1 counts that element's sites, in the structure's order.", "Our list of phases has no other structure of this formula, so none was compared."], "values": {"formation_energy_eV_per_atom": -0.846, "energy_above_hull_meV_per_atom": 7, "cohesive_energy_eV_per_atom": 4.76, "band_gap_eV": 0.0, "states_at_fermi_level_per_eV_per_atom": 0.43, "unenhanced_sommerfeld_coefficient_mJ_per_K2_per_mol_of_atoms": 1.02, "density_g_per_cm3": 9.29, "volume_Å3_per_atom": 19.49, "magnetic_order": "none", "formation_energy_with_spin_orbit_eV_per_atom": -0.84, "band_gap_with_spin_orbit_eV": 0.0, "states_at_fermi_level_with_spin_orbit_per_eV_per_atom": 0.44, "dimensions_of_bonding": 3, "is_polar": true, "nearest_neighbours_Å": {"Ti–Pt": 2.7, "Sc–Pt": 2.78, "Pt–In": 2.86}, "neighbours": {"Sc": "4 Pt (2 at 2.78 and 2 at 2.79 Å), 6 In (2 at 3.05 and 4 at 3.17 Å) and 2 Sc at 3.27 Å", "Ti": "4 Pt at 2.70 Å, 6 In (2 at 3.02 and 4 at 3.16 Å) and 2 Ti at 3.27 Å", "Pt": "2 Ti at 2.70 Å, 4 Sc (2 at 2.78 and 2 at 2.79 Å) and 3 In (1 at 2.86, 1 at 2.88 and 1 at 3.00 Å)", "In1": "2 Pt at 2.86 Å, 4 In (2 at 3.02 and 2 at 3.27 Å), 2 Ti at 3.02 Å and 4 Sc at 3.17 Å", "In2": "2 Pt at 2.88 and 3.00 Å, 4 In (1 at 2.97, 1 at 3.02 and 2 at 3.27 Å), 4 Sc (2 at 3.05 and 2 at 3.17 Å) and 2 Ti at 3.16 Å"}, "shortest_distances_of_other_pairs_Å": {"Pt–Pt": 3.27, "Sc–Ti": 3.85}, "lowest_mixture_of_other_formulas": [{"formula": "Sc3Pt2In3", "space_group": "P-62m", "share_of_atoms": 0.667, "formation_energy_eV_per_atom": -0.958, "structure_is_from": "OQMD"}, {"formula": "Ti3Pt2In3", "space_group": "P-62m", "share_of_atoms": 0.333, "formation_energy_eV_per_atom": -0.642, "structure_is_from": "Alexandria"}], "energy_above_that_mixture_meV_per_atom": 7}, "structure": {"cell": {"a": 3.268, "b": 12.851, "c": 7.427}, "sites": [["Sc", "4d", 0, 0.2105, 0], ["Ti", "2a", 0, 0, 0.3689], ["Pt", "4e", 0.5, 0.1612, 0.2931], ["In", "2b", 0.5, 0, 0.0268], ["In", "4e", 0.5, 0.1157, 0.6732]], "relaxed_in": "r²SCAN", "before_relaxation": {"source": "a calculated one from the Open Quantum Materials Database", "space_group": "Amm2", "cell": {"a": 3.268, "b": 12.935, "c": 7.466}, "sites": [["Sc", "4d", 0, 0.2101, 0], ["Ti", "2a", 0, 0, 0.3688], ["Pt", "4e", 0.5, 0.1613, 0.2932], ["In", "2b", 0.5, 0, 0.028], ["In", "4e", 0.5, 0.1154, 0.6725]]}}, "notes_on_the_results": {"notes": ["The formation energy is relative to hcp Sc (ferromagnetic in r²SCAN, unlike the real metal; the moments lower that metal by about 40 meV per Sc atom), ω-Ti (lower in r²SCAN than its usual form), fcc Pt and tetragonal In.", "No lower state came from starting with parallel or opposed spins. The first, coarse run had moments, which died in the relaxation."]}, "run_times": {"relaxation_and_ground_state": ["The learned potential PET-MAD, first guess at the structure, which DFT may not use (8 atoms): 11 s on 4 vCPUs (Intel Xeon).", "r²SCAN single point, 10 runs (8 atoms): from 16 s (224 k-points, light settings) to 34 s (224 k-points, spin-polarised, light settings) on 4 vCPUs (AMD EPYC), summing to 3.7 min.", "r²SCAN single point, 5 runs (16 atoms, spin-polarised, light settings): from 18 s (128 k-points) to 34 s (162 k-points) on 16 vCPUs (AMD EPYC), summing to 2.0 min.", "r²SCAN relaxation, 3 runs (8 atoms): from 16 s (576 k-points, 4 steps) to 31 s (275 k-points, spin-polarised, 5 steps) on 16 vCPUs (AMD EPYC), summing to 74 s.", "r²SCAN single point with band energies (8 atoms, 288 k-points, bands at 244 k-points): 13 s on 16 vCPUs (AMD EPYC).", "r²SCAN single point with density of states (8 atoms, 144 k-points, 1,152-point k-mesh for the density of states): 12 s on 16 vCPUs (AMD EPYC).", "r²SCAN+SOC single point with density of states (8 atoms, 144 k-points, 1,152-point k-mesh for the density of states): 41 s on 16 vCPUs (AMD EPYC).", "Together these used 85 vCPU-minutes."]}}